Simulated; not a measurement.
{"formula": "MgCu2Si2", "space_group": "I4/mmm", "property": "electric field gradients and quadrupole couplings", "method": {"name": "r²SCAN", "program": "dft", "known_error": "In our tests on 74 crystals, 83 quadrupole couplings of various elements lay typically 10% from the measured ones, and within 25% four times in five, though small ones can be far off."}, "notes": ["The gradients are for atoms at rest. Vzz is the tensor's principal value of largest size. A coupling is the size of eQVzz/h, for the isotope's tabulated quadrupole moment Q (Stone, IAEA, INDC(NDS)-0833, 2021)."], "caution": "Some of these results are doubtful; see the notes after them.", "values": {"sites": {"Mg": {"Vzz_1e21_V_per_m2": 0.31, "asymmetry": 0.0, "isotope": "25Mg", "quadrupole_coupling_size_MHz": 1.48, "highest_NQR_line_MHz": 0.445}, "Cu": {"Vzz_1e21_V_per_m2": 0.24, "asymmetry": 0.0, "Vzz_axis": "along c", "isotope": "63Cu", "quadrupole_coupling_size_MHz": 1.27, "highest_NQR_line_MHz": 0.637}, "Si": {"Vzz_1e21_V_per_m2": -1.55, "asymmetry": 0.0}}}, "structure": {"cell": {"a": 3.847, "c": 10.055}, "sites": [["Mg", "2a", 0, 0, 0], ["Cu", "4d", 0, 0.5, 0.25], ["Si", "4e", 0, 0, 0.3863]], "relaxed_in": "r²SCAN", "starting_structure": "a calculated one from the Alexandria database"}, "ground_state": {"method": "r²SCAN", "program": "dft", "energy_above_hull_meV_per_atom": 80, "magnetic_order": "none"}, "notes_on_the_results": {"notes": ["At Cu, a coarser mesh of k-points changes the gradient by 8%.", "By Löwdin's projections, Cu's d orbitals hold 9.71 electrons, and dxy + dx²−y² − (dxz + dyz)/2 − dz² is +0.02, with z along the axis of Vzz. These counts move charge from anions to cations, so they compare only between sites with like neighbours, and to about 0.03 electron. A positive imbalance makes Vzz more positive, but uneven p orbitals, which aren't counted, often outweigh it.", "At Mg and Si, a coarser mesh of k-points may change the gradient by up to a quarter, or by 0.04 × 10²¹ V/m² where it is small."]}, "run_times": {"this_property": ["r²SCAN single point with electric field gradients, 2 runs (5 atoms): 16 s (3,087 k-points) and 26 s (5,400 k-points) on 4 vCPUs (AMD EPYC).", "r²SCAN single point (5 atoms, 1,200 k-points): 11 s on 4 vCPUs (AMD EPYC).", "Together these used 3.5 vCPU-minutes."]}}